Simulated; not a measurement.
{"step": "SiCl3I* → SiCl2I* + Cl*", "face": "CoSi₂(111)", "about": "Part of a network of reactions for the thermal atomic layer deposition of CoSi2 on itself. The slab was cut from the crystal at rev-vdW-DF2's lattice (a = 5.349 Å), and is 10.7 Å thick, with its lowest 50% of atoms held and Si outermost. In rev-vdW-DF2 it had the lowest surface energy of 18 endings of 9 low-index faces that aren't polar, each in its smallest cell, at chemical potentials midway between those of the film's equilibria with its two neighbouring solids. In rev-vdW-DF2's tests of this slab with Cl, CO and an adatom, a finer k-mesh than the energies' moved an energy of adsorption by up to 0.02 eV (1.6%), a wider cell (where the site was the same) by 0.01 eV (1.2%), and more held layers by 0.09 eV (7.5%), where the percentages are of those energies' mean size.", "method": "Plane-wave PAW DFT in our DFT code. rev-vdW-DF2 made the structures and vibrations, from starts that learned potentials proposed, and r²SCAN+rVV10, optB88-vdW and RPBE are single points on those structures. optB88-vdW is close kin to rev-vdW-DF2, so their agreement shows little, and RPBE has no dispersion, so it binds large fragments too weakly. A star marks what is adsorbed. Each fragment is alone in its cell on a clean face, where a film that grows is crowded and rough. Energies are electronic, with no zero-point energy unless they say so. The slab is Co36Si72, with its lowest 54 atoms held, in a cell of 1.12 nm² by 30 Å, with a dipole correction. Its k-mesh is 2×2 shifted for structures and 3×3 shifted for energies, which are extrapolated from a Gaussian smearing of 0.2 eV. Each energy had a search for lower electronic states. rev-vdW-DF2's also tested for a magnet, and the other methods have spin only where it found one. Wavenumbers are with the slab held still, so by the reduced mass the stretch of a bond to one of its atoms is too low, by up to about half where that atom is much the lighter. Reactants and products are each at their lowest found, and apart, from runs that aren't among those timed here. For a metal complex that any cycle doses, a whole silane, H2, O2, O3 and N2O, that is only among the forms in which it lands from the gas. Free molecules and solids were relaxed in rev-vdW-DF2 too, in cells and meshes of their own, and each method has one cutoff for them and the slab. Atoms count as bonded within 1.22 times the sum of their covalent radii plus 0.1 Å, and hollows of different stacking aren't told apart.", "search": "The learned potential PET-MAD began 18 scans and 40 guesses with the bonds half made, and refined the lowest, which it also tried at 24 other places. Another learned potential climbed from 32 copies of the lowest tops. DFT tried 4 of the lowest paths, and a lower one may exist. Moves between sites and conformers are taken to be faster than the step. One calculator jumped between all these structures, which is the likely cause of any warning on its trajectory's energy.", "known_errors": ["Against 15 barriers of small molecules on Ru, Rh, Ir and NiAl, derived from measurements (three are those of functionals that match molecular beams, one of them RPBE), the mean absolute error was 0.41 eV (46% of the mean size) in rev-vdW-DF2, 0.50 (55%) in r²SCAN+rVV10, 0.35 (39%) in optB88-vdW and 0.16 (18%) in RPBE. On average rev-vdW-DF2 put the 7 from the gas 0.56 eV (77%) too low, the 5 splittings on the surface 0.29 eV (31%) too low and the 3 recombinations 0.28 eV (22%) too high. In rev-vdW-DF2, 29 differences between them of over 0.2 eV (0.87 on average) were 58% off, and 86% had the right sign. So rev-vdW-DF2 missed our pass mark (0.2 eV and 25%, with differences under 50% off and 85% right in sign). RPBE met it. Trends between faces are barely tested. No measured case had a halogen, a precursor or a large ligand, or was on Mo or a silicide.", "A random 162 steps were searched again on PET-MAD alone, about three times as hard and from another seed. In rev-vdW-DF2 its top was over 0.1 eV lower (about 14% of a typical barrier) in 24, and that much higher in 11. Only 10 of the lower ones were converged saddles that lead to the products, and those were at most 0.5 eV lower.", "As a test of the program alone, VASP made r²SCAN+rVV10 single points on the same structures for 1099 steps of smaller fragments without spin. Its barriers differed from our DFT code's by a mean 0.004 eV (0.6% of their mean size), and by at most 0.03."], "outcome": "The top is a saddle that was converged on DFT's forces, with a negative curvature along its mode. DFT relaxations from its two sides gave the structures before and after it. Those could stop at 0.05 eV/Å, so either may be a shelf and no true minimum.", "top_above_the_reactants_eV": {"rev-vdW-DF2": 1.09, "r²SCAN+rVV10": 1.33, "optB88-vdW": 1.14, "RPBE": 1.38, "range": "0.29 eV, 23% of their mean size (0.24 eV without RPBE)"}, "top_above_the_free_molecule_eV": {"rev-vdW-DF2": 0.61, "r²SCAN+rVV10": 0.83, "optB88-vdW": 0.53, "RPBE": 1.64, "range": "1.11 eV, 123% of their mean size (0.30 eV without RPBE)", "signs": "agree"}, "reaction_energy_eV": {"rev-vdW-DF2": -0.92, "r²SCAN+rVV10": -1.09, "optB88-vdW": -0.78, "RPBE": -0.4, "range": "0.69 eV, 87% of their mean size (0.31 eV without RPBE)", "signs": "agree"}, "rates": {"about": "By transition-state theory, at kT/h over the highest in free energy of the top and the two sides, with no tunnelling, diffusion or count of equivalent paths. Where two fragments meet, a constant is per site, and is to be multiplied by both coverages. The adsorbate's atoms vibrate harmonically on a rigid slab, with imaginary modes and those under 50 cm⁻¹ raised to that, which understates the entropy of what is loosely bound.", "°C": [200, 300, 400], "forward": {"rev-vdW-DF2_zero_point_change_to_the_top_eV": -0.05, "rev-vdW-DF2_prefactor_over_the_top_at_300_°C_per_s": "1.7e+13", "log10_rate_constant_per_s": {"rev-vdW-DF2": [2.1, 4.1, 5.5], "r²SCAN+rVV10": [-0.5, 1.9, 3.7], "optB88-vdW": [1.6, 3.7, 5.1], "RPBE": [-1.0, 1.5, 3.3], "range": [3.1, 2.6, 2.2], "range_without_RPBE": [2.6, 2.2, 1.8]}}, "backward": {"rev-vdW-DF2_zero_point_change_to_the_top_eV": -0.03, "rev-vdW-DF2_prefactor_over_the_top_at_300_°C_per_s": "4.8e+13", "log10_rate_constant_per_s": {"rev-vdW-DF2": [-7.5, -3.8, -1.1], "r²SCAN+rVV10": [-11.9, -7.4, -4.2], "optB88-vdW": [-6.4, -2.9, -0.4], "RPBE": [-5.1, -1.8, 0.6], "range": [6.8, 5.6, 4.8], "range_without_RPBE": [5.5, 4.5, 3.8]}}, "from_the_gas": {"about": "Of an ideal gas that is trapped at every collision, and then either leaves or takes this step, on 15 sites a nm².", "collisions_per_site_and_s_at_10_Pa": [5000.0, 4500.0, 4200.0], "log10_chance_per_collision": {"rev-vdW-DF2": [-10.1, -8.8, -7.9], "r²SCAN+rVV10": [-12.5, -10.8, -9.6], "optB88-vdW": [-9.3, -8.2, -7.3], "RPBE": [-21.2, -17.9, -15.6], "range": [11.9, 9.7, 8.3], "range_without_RPBE": [3.2, 2.6, 2.3]}}}, "in_rev-vdW-DF2": {"apart": {"SiCl3I*": "no bond to the slab", "Cl*": "Cl to 1 Co and 1 Si", "SiCl2I*": "Si to 1 Co"}, "along_the_path": {"before": {"eV_against_the_top_on_the_structures_mesh": -1.08, "parting_Cl1–Si2_Å": 2.05, "bonded": "no bond to the slab"}, "top": {"eV_against_the_top_on_the_structures_mesh": 0.0, "parting_Cl1–Si2_Å": 2.62, "bonded": "Cl to 1 Si; I to 1 Si"}, "after": {"eV_against_the_top_on_the_structures_mesh": -0.33, "parting_Cl1–Si2_Å": 3.63, "bonded": "Cl to 1 Co and 1 Si; I to 1 Si"}}, "at_the_top": {"bonds_to_the_slab_Å": {"Cl1–Si(s)": [2.27], "I5–Si(s)": [2.84]}, "own_bonds_Å": {"Cl1–Si2": 2.62, "Si2–Cl3": 2.09, "Si2–Cl4": 2.1, "Si2–I5": 2.65}, "bader_charge_e": -0.6, "bader_charges_e": {"Cl1": -0.59, "Si2": 1.68, "Cl3": -0.7, "Cl4": -0.72, "I5": -0.27}, "work_function_eV": {"clean": 5.15, "with_it": 5.22}, "largest_move_of_a_slab_atom_Å": 0.09, "wavenumbers_cm-1": "112i 19 22 31 45 53 60 88 103 108 171 193 252 446 498", "structure_Å": "Cl1 0.00 0.00 1.95; Si2 -0.81 -1.78 3.69; Cl3 -0.79 -1.98 5.77; Cl4 -2.82 -1.97 3.11; I5 0.37 -3.97 2.77; Si(s) -1.09 -0.28 -0.03; Si(s) 0.80 -3.50 0.00"}}, "notes": ["SiCl3I* is taken as it lands from the gas, with no full bond from its Si to the slab. A form with one may be much lower, and may be the one in which it lands on another face.", "In RPBE the reactant lies above the free molecule at this structure, so that method's rates here mean little."], "run_times": ["a search for a fragment's poses with the learned potential PET-MAD (113 atoms): 638 s on 16 vCPUs (AMD EPYC).", "a search for a step's saddles with the learned potential PET-MAD (113 atoms): 3,288 s on 16 vCPUs (AMD EPYC).", "rev-vdW-DF2 search for a saddle and its ends in our DFT code, with the learned potential PET-MAD choosing the steps, 2 runs (113 atoms): 728 to 1,184 s each on 16 vCPUs (AMD EPYC).", "rev-vdW-DF2 relaxation of a slab in our DFT code (108 atoms): 32 s on 16 vCPUs (AMD EPYC).", "rev-vdW-DF2 single point on a slab in our DFT code, with a search for lower electronic states, 3 runs (108 to 113 atoms): 27 to 597 s each on 16 vCPUs (AMD EPYC).", "r²SCAN+rVV10 single point on a slab in our DFT code, with a search for lower electronic states, 2 runs (108 to 113 atoms): 159 to 228 s each on 16 vCPUs (AMD EPYC).", "optB88-vdW single point on a slab in our DFT code, with a search for lower electronic states, 2 runs (108 to 113 atoms): 43 to 59 s each on 16 vCPUs (AMD EPYC).", "RPBE single point on a slab in our DFT code, with a search for lower electronic states, 2 runs (108 to 113 atoms): 38 to 68 s each on 16 vCPUs (AMD EPYC, Intel Xeon).", "searches for saddles and their ends with a learned potential, and not DFT (113 atoms): 7 s on one shared H100.", "rev-vdW-DF2 force constants of an adsorbate by finite differences in our DFT code (113 atoms): 461 s on 16 vCPUs (AMD EPYC)."]}